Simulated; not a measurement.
{"formula": "CaTiGe2O7", "space_group": "C2", "property": "Pockels effect", "method": {"name": "r²SCAN perturbation theory for χ⁽²⁾, the Raman tensors, the Born charges and the vibrations at Γ, in a clamped cell at 0 K and at low optical frequency", "program": "The DFT code, with our own scripts for combining those by Veithen, Gonze and Ghosez's formula", "known_error": "The error of these figures isn't known, since our tests against measurement counted no such run."}, "notes": ["The remaining notes are on the crystal's structure and ground state.", "In a wide-gap oxide of Ti, V, Nb, Ta, Mo or W, the gap in r²SCAN is typically 0 to 15% below the measured edge of absorption, by our tests."], "caution": "The crystal's structure or ground state is in some doubt; see the notes after the results.", "values": {"largest_r_pm_per_V": null, "largest_n3r_pm_per_V": null, "largest_n3r_over_the_permittivity_along_the_field_pm_per_V": null}, "structure": {"cell": {"a": 6.869, "b": 8.44, "c": 4.776, "beta": 100.44}, "sites": [["Ca", "2a", 0, 0, 0], ["Ti", "2a", 0, 0.5968, 0], ["Ge", "4c", 0.2222, 0.2732, 0.4259], ["O", "2b", 0, 0.1869, 0.5], ["O", "4c", 0.1097, 0.7848, 0.2598], ["O", "4c", 0.1705, 0.4493, 0.2317], ["O", "4c", 0.2182, 0.6253, 0.8014]], "relaxed_in": "r²SCAN", "starting_structure": "a calculated one from the Alexandria database"}, "ground_state": {"method": "r²SCAN", "program": "dft", "energy_above_hull_meV_per_atom": 29, "magnetic_order": "none"}, "notes_on_the_results": {"notes": ["This run failed a check, so its figures are only in these notes, as calculated, and aren't given as values. The clamped permittivity, which follows the same vibrations, rests on a polar vibration so soft, at 31 cm⁻¹, that a small error in the forces would change it by more than a fifth. That vibration's kinetic energy is 73% Ca and 19% O. The polar vibrations' springs are so weak, above all that of the one at 31 cm⁻¹, that an error of 0.06 eV/Å² in the force constants could change the result by more than a quarter.", "The electrons' response keeps r²SCAN's own gap, which is about 3.6 eV on its k-mesh, though a mesh can miss the band edges. The cell is clamped, as above its acoustic resonances, so the part that a piezoelectric strain adds is left out.", "r in pm/V, with its electrons' and its ions' parts in brackets, and x along a, y along b and z normal to both: r₄₁ = +12.9 (+0.74, +12.2), r₄₃ = −9.16 (−0.71, −8.45), r₃₂ = −4.47 (−0.72, −3.75), r₂₂ = −2.92 (+0.11, −3.03), r₆₃ = +2.13 (+0.75, +1.39), r₅₂ = +2.00 (+0.74, +1.26), and the other independent entries are smaller.", "The largest coefficient for any polarisation of the light and direction of the field is 16.5 pm/V, for light polarised at θ = 45° from z and φ = 100° from x, and a field at θ = 55° from z and φ = 163° from x. The clamped permittivity along that field is 52.3.", "Of that coefficient, taken as positive, the electrons give +1.15 pm/V and the ions +15.4. The ions' largest part comes from the vibration at 31 cm⁻¹ (+12.2 pm/V, with its kinetic energy 73% on Ca and 19% on O). With the force constants stiffer by an assumed error of 0.06 eV/Å², the largest r would be about 12.3 pm/V. With them as much softer, it could change far more.", "The electrons' refractive index n at low frequency is 1.954 for light polarised at θ = 39° from z and φ = 180° from x; 1.964 along b; 2.001 at θ = 51° from z and φ = 0° from x (x lies along a, and z is normal to a and b). A field E changes the refractive index n by −n³rE/2.", "The product n³r reaches 125 pm/V, for about the same light and field as r.", "The ratio of n³r to the clamped permittivity along the field reaches 4.35 pm/V, for light polarised at θ = 42° from z and φ = 111° from x, and a field at θ = 67° from z and φ = 97° from x. There n is 1.961, the clamped permittivity is 15.7, and r is 9.04 pm/V, of which the electrons give +0.99 pm/V and the ions +8.05. The ions' largest parts come from the vibrations at 31 cm⁻¹ (+3.35 pm/V, with its kinetic energy 73% on Ca and 19% on O) and 324 cm⁻¹ (+1.65 pm/V, with 52% on O and 40% on Ti). With the force constants stiffer by an assumed error of 0.06 eV/Å², the r in the largest n³r over the permittivity would be about 7.84 pm/V. With them as much softer, it could change far more.", "The remaining notes are on the crystal's structure and ground state.", "In a separate calculation of its elastic constants at 0 K, a strain lowered the structure's energy, so it came out mechanically unstable. These values are for it undistorted."]}, "run_times": {"this_property": ["r²SCAN DFPT Raman tensors and χ⁽²⁾ with their ground state (11 atoms, 36 k-points, 4×4×4 k-mesh for the density and further k-points of its own for the field's response): 1.8 min on 16 vCPUs (Intel Xeon).", "r²SCAN DFPT Γ-point phonons, permittivity and Born charges with their ground state (11 atoms, 75 k-points, further k-points of its own for the field's response): 24 s on 16 vCPUs (AMD EPYC).", "Together these used 34 vCPU-minutes."]}}